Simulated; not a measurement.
{"formula": "AgTaO3", "space_group": "Pnma", "property": "refractive index and optical absorption", "method": {"name": "r²SCAN by independent particles, moved to HSE06's gap, without excitons, local fields, phonons or spin–orbit coupling", "program": "dft", "known_error": "In our tests on 54 crystals with direct gaps over 1.2 eV, it missed the refractive index measured below the gap by 3% on average, while Abbe numbers were about a quarter too high, and absorption near the edge was often only half the measured."}, "notes": ["The onsets share the error of HSE06's gap. In our tests on 25 oxides of early transition metals to which it gave 2 to 4 eV, HSE06 missed the measured gap, mostly an edge of absorption, by 0.4 eV on average, and was usually too wide.", "Coordinates of k are in the reciprocal axes of the conventional cell.", "The remaining notes are on the crystal's structure and ground state.", "r²SCAN puts Cu's and Ag's filled d levels too high, so such a compound's gap is typically 0.8 to 1.5 eV too narrow, and can close."], "values": {"refractive_index_at_long_wavelengths": 2.3, "electronic_permittivity": 5.28, "refractive_index_at_589_nm": 2.39, "birefringence_at_long_wavelengths": 0.004, "birefringence_at_589_nm": 0.008, "abbe_number": 18, "onset_of_direct_absorption_at_1_per_μm_eV": 3.4, "onset_above_band_gap_eV": 0.01, "onset_of_direct_absorption_at_10_per_μm_eV": 3.71, "direct_absorption_at_589_nm_per_μm": 0, "efficiency_of_an_ideal_solar_cell_0.5_μm_thick_by_direct_absorption_percent": 1.7}, "structure": {"cell": {"a": 5.585, "b": 7.851, "c": 5.525}, "sites": [["Ag", "4c", 0.0078, 0.25, 0.4983], ["Ta", "4a", 0, 0, 0], ["O", "4c", 0.4925, 0.25, 0.5585], ["O", "8d", 0.2233, 0.5295, 0.7226]], "relaxed_in": "r²SCAN", "starting_structure": "a calculated one from the Open Quantum Materials Database"}, "ground_state": {"method": "r²SCAN", "program": "dft", "energy_above_hull_meV_per_atom": 0, "magnetic_order": "none"}, "notes_on_the_results": {"notes": ["Every transition is moved up by 1.04 eV, which makes the least direct gap 3.38 eV, as in HSE06. That is also its band gap.", "The transition across r²SCAN's least direct gap, at the zone-boundary point k = (0.5, 0, 0.5), is weak: its Kane energy 2|p|²/m is 0.78 eV, as a mean over polarisations (1.2 along a, 0.00 along b and 1.2 along c). Several states lie at each end, and the Kane energy is summed over those at one end. The first transition at that point whose mean Kane energy is 1 eV or more lies 1.81 eV higher.", "Some polarisation reaches 1 per μm at 3.38 eV, and at 3.46 eV all of them do, a spread of 0.08 eV. By axis, it is first reached at 3.38 eV along a, 3.46 eV along b and 3.40 eV along c.", "Up to 10 eV, the mean ε₂, smoothed by 0.1 eV, has a peak of 5.8 at 6.2 eV."]}, "run_times": {"this_property": ["HSE06 single point with band energies (20 atoms, 32 k-points, bands at 2 k-points): 22 s on 16 vCPUs (AMD EPYC).", "r²SCAN single point with independent-particle optics (20 atoms, 72 k-points, 36-point k-mesh for the optics, 175 bands, k·p interpolation between the k-points): 98 s on 4 vCPUs (Intel Xeon).", "r²SCAN single point with independent-particle optics (20 atoms, 72 k-points, 1 k-point for the optics, 48 empty bands): 25 s on 4 vCPUs (Intel Xeon).", "Together these used 14 vCPU-minutes."]}}